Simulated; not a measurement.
{"subject": "Diffusion of one Hf adatom on Re(0001)", "series": ["Adatoms on Re(0001), in which the adatom changes", "Hf adatoms on metals' close-packed faces, in which the substrate's metal changes"], "substrate": "The cell has Re₆₄ and one adatom, in 11.01 × 11.01 Å at 60°, and is 22.2 Å high. It was cut from the hcp crystal (a = 2.752 Å in r²SCAN+rVV10, and r²SCAN+rVV10's c/a of 1.618), with close-packed rows along x, and its lowest 32 atoms are held. The clean slab was relaxed in each semilocal method, also from one random shake, which found nothing lower by over 0.02 eV. No other reconstruction was tried, whatever the real face does.", "method": {"r²SCAN+rVV10": "Plane-wave PAW in the DFT code, with a cutoff of 450 eV (the middle of a smooth one), 3 × 3 k-points centred on Γ, Gaussian smearing of 0.15 eV extrapolated to zero, and a dipole correction. Sites and saddles were run without spin, unless a test of each found a lower magnetic state. Each site and saddle is converged to 0.03 eV/Å on DFT's own forces, and each saddle's DFT curvature along its path is negative or nearly zero, unless a doubt says otherwise. Forces had an SCF tolerance of 1e-6 eV an atom, which is looser than the default. Each energy had the default, and the program's search for lower electronic states.", "PBEsol": "Converged in the same way at its own lattice constant (-0.0%), with a cutoff of 420 eV. Its points began at r²SCAN+rVV10's, and it had no search of its own for other sites or paths.", "RPBE": "Converged in the same way at its own lattice constant (+1.2%), with a cutoff of 420 eV. Its points began at r²SCAN+rVV10's, and it had no search of its own for other sites or paths.", "search": "The learned potential PET-MAD-S v1.6.0 and then PET-OMat-S v1.0.0, corrected to this case's 15 r²SCAN+rVV10 points, proposed the structures. From 6 unlike places it found 2 sites and traced 2 paths between sites, and 4 exchanges with one surface atom, of which DFT followed the lowest if it came within about 0.6 eV of the hops. Every energy here is DFT's, but which sites a saddle joins, and the stability of each point in other directions, rest on that corrected potential. An exchange that DFT didn't follow can still end far below the adatom's lowest site.", "left_out": "The energies have no zero-point or thermal part, and no spin–orbit coupling. The cell is neutral, and the surface has no defects but those named."}, "known_errors": ["Against 87 measured barriers on flat faces, mostly of metals, r²SCAN+rVV10's median error is 26% (0.08 eV), more often too high than too low, which misses our mark of 20%. Between cases that share an adatom or a substrate and differ by over 0.1 eV, it has the right order in 169 of 186 pairs, with a mean error of 47% of the mean difference. The measurements have errors too, and those of different laboratories sometimes differ severalfold. On the 67 that all three have, the median errors are 25% in r²SCAN+rVV10, 26% in PBEsol and 19% in RPBE.", "Against 26 measured adsorption energies of metal atoms, nearly all on metals, r²SCAN+rVV10's median error is 26% (0.53 eV; always guessing the measured median gives 15%), and it binds too strongly in 21. That misses our mark of 10%.", "A harder search from other starts, begun on another potential, was made for 24 random cases of this sort. It changed none of 31 barriers by over 0.03 eV, and 2 more had a value in only one of the searches. Rearranged structures are only met by chance, and it met one over 0.1 eV below the usual search's lowest in 1 of those cases. In one its lowest site was 1.6 eV (20%) higher.", "In 15 random cases on flat metals, two more layers with a finer k-mesh and more vacuum changed barriers by a mean of 0.01 eV (2% of their mean size) and at most 0.03 eV, and adsorption energies by a mean of 0.04 eV (1% or less of their mean size) and at most 0.14 eV. In 1 case the larger cell gave no barrier. In one more the two cells' lowest sites were unlike structures, 2.8 eV apart.", "In 11 random cases on flat metals, a wider cell changed barriers by a mean of 0.01 eV (3% of their mean size) and at most 0.07 eV, and adsorption energies by a mean of 0.04 eV (1% of their mean size) and at most 0.11 eV. In one more the two cells' lowest sites were unlike structures, 1.1 eV apart."], "meanings": "An adsorption energy is from the clean slab and the free atom, and is negative where the atom binds. A barrier for hopping is the highest saddle on the lowest route that was found from the adatom's lowest site to a copy of it, less that site's energy. A structure counts as rearranged, and not as a site, if an atom of the slab has left its place, or if the adatom lies over 2 Å below where it would touch the slab from above (by covalent radii).", "energies_eV": {"barrier for hopping, in the easiest direction": {"r²SCAN+rVV10": 0.288, "PBEsol": 0.262, "RPBE": 0.254}, "adsorption energy": {"r²SCAN+rVV10": -6.878, "PBEsol": -7.196, "RPBE": -5.96}}, "agreement_between_methods": ["The barrier for hopping spans 0.034 eV among these 3 methods, or 13% of their mean size.", "The adsorption energy spans 1.236 eV among these 3 methods, or 19% of their mean size.", "They agree on the sign of each energy that more than one of them gives."], "rates_per_second": {"about": "At 25, 100, 250 and 400 °C, for crossing one copy of that saddle from the site that its barrier counts from, by transition-state theory with no tunnelling or recrossing. Every method takes r²SCAN+rVV10's prefactors, which treat the adatom alone, on a held slab, as a quantum harmonic oscillator. The prefactors haven't been checked against measurements, and an error of 0.1 eV in a barrier changes a rate 49-fold at 25 °C and 5.6-fold at 400 °C.", "hopping, in the easiest direction": {"prefactor": "1.5e12, 1.5e12, 1.5e12, 1.5e12 (from vibrations of 2.0, 2.0 and 5.1 THz at the site, and 2.6 and 5.1 THz across the saddle)", "r²SCAN+rVV10": "2.1e7, 2.0e8, 2.6e9, 1.1e10", "PBEsol": "5.7e7, 4.5e8, 4.6e9, 1.7e10", "RPBE": "7.8e7, 5.7e8, 5.5e9, 1.9e10", "fastest_over_slowest": "3.8, 2.9, 2.1, 1.8"}}, "routes_in_r²SCAN+rVV10": {"barrier for hopping, in the easiest direction": "Routes of this height span the whole plane. On the corrected potential one of them has 2 moves, of 1.6 and 1.6 Å, and advances by (1.4, 2.4) Å."}, "sites_and_saddles_in_r²SCAN+rVV10": {"lowest site": {"place": "an fcc hollow (above no atom of the second layer)", "nearest_neighbours_A": "3 Re at 2.58", "height_over_the_clean_slab's_outermost_atom_A": 2.01, "most_displaced_atom_of_the_slab": "Re, by 0.10 Å", "adatom's_Bader_charge_e": 1.0, "adatom's_Hirshfeld_moment_muB": 0.0, "change_in_the_work_function_eV": -1.01, "atoms_around_the_adatom_A": "Hf 0.00 0.00 0.00; Re 1.45 0.84 -1.96; Re 0.00 -1.67 -1.96; Re -1.45 0.84 -1.96; Re -2.75 -1.58 -1.99; Re 0.00 3.17 -1.99; Re 2.75 -1.59 -1.99"}, "saddle of the hop": {"energy_over_the_lowest_site_eV": 0.288, "place": "0.2 Å from a bridge", "nearest_neighbours_A": "2 Re at 2.50, 1 Re at 2.93", "height_over_the_clean_slab's_outermost_atom_A": 2.03, "most_displaced_atom_of_the_slab": "Re, by 0.11 Å", "adatom's_Bader_charge_e": 1.01, "adatom's_Hirshfeld_moment_muB": 0.0, "change_in_the_work_function_eV": -1.01, "adatom's_rough_share_of_the_motion_along_the_path": 0.93, "atoms_around_the_adatom_A": "Hf 0.00 0.00 0.00; Re -1.48 -0.19 -2.00; Re 1.48 -0.19 -2.00; Re 0.00 2.18 -1.96; Re 0.00 -2.56 -1.97; Re 2.74 2.18 -2.02; Re -2.74 2.18 -2.02; Re 0.00 0.59 -4.08"}, "other site 1": {"energy_over_the_lowest_site_eV": 0.222, "place": "an hcp hollow (above an atom of the second layer)", "nearest_neighbours_A": "3 Re at 2.59", "height_over_the_clean_slab's_outermost_atom_A": 2.03, "most_displaced_atom_of_the_slab": "Re, by 0.09 Å", "adatom's_Bader_charge_e": 1.03, "adatom's_Hirshfeld_moment_muB": 0.0, "change_in_the_work_function_eV": -0.99, "atoms_around_the_adatom_A": "Hf 0.00 0.00 0.00; Re -1.43 -0.83 -1.99; Re 0.00 1.66 -1.99; Re 1.44 -0.83 -1.98; Re -2.73 1.58 -2.01; Re 2.73 1.58 -2.01; Re 0.00 -3.15 -2.01; Re 0.00 0.00 -4.08"}}, "clean_surface": {"work_function_eV": {"r²SCAN+rVV10": 5.11, "PBEsol": 5.07, "RPBE": 4.8}, "top_layer's_d_band_centre_from_the_Fermi_level_eV": {"r²SCAN+rVV10": {"Re": -0.39}}}, "free_atom": {"moment_muB": {"r²SCAN+rVV10": 2.0, "PBEsol": 2.0, "RPBE": 2.0}}, "run_times": ["r²SCAN+rVV10 relaxation of a bulk metal in the DFT code (2 atoms): 15 s on 8 vCPUs (AMD EPYC).", "r²SCAN+rVV10 relaxation of a clean slab (64 atoms): 492 s on 16 vCPUs (AMD EPYC).", "search for sites and paths on the learned potential PET-MAD-S v1.6.0 (65 atoms): 226 s on 8 vCPUs (AMD EPYC).", "r²SCAN+rVV10 single points that steer the search in the DFT code, 3 runs (65 atoms): 15 to 18 s each on one H100.", "search for sites and paths on the learned potential PET-OMat-S v1.0.0, corrected to the DFT points so far, 2 runs (65 atoms): 85 to 177 s each on 8 vCPUs (Intel Xeon).", "r²SCAN+rVV10 points that settle a minimum, and its search for lower states, in the DFT code, 2 runs (65 atoms): 40 to 53 s each on one H100.", "r²SCAN+rVV10 points that settle a saddle, and its search for lower states, in the DFT code (65 atoms): 42 s on one H100.", "r²SCAN+rVV10 single point of a clean slab, with the search for lower states, in the DFT code (64 atoms): 367 s on 16 vCPUs (AMD EPYC).", "r²SCAN+rVV10 states of a free atom in the DFT code (1 atoms): 61 s on 8 vCPUs (AMD EPYC).", "r²SCAN+rVV10 single points for the adatom's vibrations in the DFT code, 2 runs (65 atoms): 22 to 27 s each on one H100.", "PBEsol relaxation of a bulk metal in the DFT code (2 atoms): 9 s on 8 vCPUs (AMD EPYC).", "PBEsol relaxation of a clean slab, 2 runs (64 atoms): 19 to 189 s each on 16 vCPUs (AMD EPYC).", "PBEsol single point of a clean slab, with the search for lower states, in the DFT code (64 atoms): 184 s on 16 vCPUs (AMD EPYC).", "PBEsol states of a free atom in the DFT code (1 atoms): 22 s on 8 vCPUs (AMD EPYC).", "PBEsol points that settle a minimum, and its search for lower states, in the DFT code, 2 runs (65 atoms): 25 to 30 s each on one H100.", "PBEsol points that settle a saddle, and its search for lower states, in the DFT code (65 atoms): 38 s on one H100.", "RPBE relaxation of a bulk metal in the DFT code (2 atoms): 8 s on 8 vCPUs (AMD EPYC).", "RPBE relaxation of a clean slab, 2 runs (64 atoms): 14 to 177 s each on 16 vCPUs (AMD EPYC).", "RPBE single point of a clean slab, with the search for lower states, in the DFT code (64 atoms): 188 s on 16 vCPUs (AMD EPYC).", "RPBE states of a free atom in the DFT code (1 atoms): 27 s on 8 vCPUs (AMD EPYC).", "RPBE points that settle a minimum, and its search for lower states, in the DFT code, 2 runs (65 atoms): 25 to 27 s each on one H100.", "RPBE points that settle a saddle, and its search for lower states, in the DFT code (65 atoms): 30 s on one H100."]}